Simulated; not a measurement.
{"series": "Mg in the voids of amorphous Ta–N", "what_changes": "the share of N", "about": "These values are gathered from the members' own records, and the series may have further members that aren't given here. A pair of members is compared in the methods that have both. The methods disagree on it if two put it in opposite orders, each by more than any stated margin, and it's otherwise too close to tell if one is within that margin. Signs are counted likewise. A percentage is null where the mean size is within the margin. Agreement between methods doesn't show that they're right.", "quantities": [{"quantity": "the mean solution energy of an extra atom that was put into a void, against its element, in eV", "methods_and_checks": ["Plane-wave PAW DFT, on paths that a learned potential proposed, in cells of 100 to 120 atoms that learned potentials quenched. The other methods are single points on them, and PBEsol's and RPBE's are scaled to their own volumes. This missed its check. It rests on three loose measurements of Cu's activation energy, with a mark of 25% on average. The last probably includes the energy of solution, and our mean top over the element is 58% under it. We found no value that we could use for amorphous Ta–N, Ta–Si–N, Ti–Si–N, W–N or a carbide. In 32 scored cases in metallic glasses the same barrier was on average 53% off, and too low in all. So these single hops' barriers and rates shouldn't be taken for those of long-range diffusion. No solution energy was checked. Sites differ, so in nitrides and carbides a case's mean solution energy has a standard error of about 0.24 eV (34% of its typical size), and its mean barrier one of 0.23 eV (18%). In other hosts those are 0.16 eV (26%) and 0.18 eV (16%)."], "members": [{"member": "amorphous Ta₂N", "note": "In 1 of 6 places it took a host atom's site. Its record has doubts on 2 of 6 places.", "r²SCAN": 0.6, "PBEsol": 0.55, "RPBE": 0.71}, {"member": "amorphous TaN", "note": "Its record has doubts on 2 of 6 places.", "r²SCAN": 0.36, "PBEsol": 0.11, "RPBE": 0.52}, {"member": "amorphous Ta₄N₅", "note": "Its record has doubts on 3 of 6 places.", "PBEsol": -0.4, "RPBE": 0.13}]}, {"quantity": "the mean barrier of the lowest single hop that was found from where it came to rest, in eV", "methods_and_checks": ["Plane-wave PAW DFT, on paths that a learned potential proposed, in cells of 100 to 120 atoms that learned potentials quenched. The other methods are single points on them, and PBEsol's and RPBE's are scaled to their own volumes. This missed its check. It rests on three loose measurements of Cu's activation energy, with a mark of 25% on average. The last probably includes the energy of solution, and our mean top over the element is 58% under it. We found no value that we could use for amorphous Ta–N, Ta–Si–N, Ti–Si–N, W–N or a carbide. In 32 scored cases in metallic glasses the same barrier was on average 53% off, and too low in all. So these single hops' barriers and rates shouldn't be taken for those of long-range diffusion. No solution energy was checked. Sites differ, so in nitrides and carbides a case's mean solution energy has a standard error of about 0.24 eV (34% of its typical size), and its mean barrier one of 0.23 eV (18%). In other hosts those are 0.16 eV (26%) and 0.18 eV (16%)."], "members": [{"member": "amorphous Ta₂N", "note": "In 1 of 6 places it took a host atom's site. Its record has doubts on 2 of 6 places.", "r²SCAN": 2.0, "PBEsol": 1.93, "RPBE": 1.82}, {"member": "amorphous TaN", "note": "Its record has doubts on 2 of 6 places.", "r²SCAN": 1.69, "PBEsol": 1.68, "RPBE": 1.52}, {"member": "amorphous Ta₄N₅", "note": "Its record has doubts on 3 of 6 places.", "r²SCAN": 1.24, "PBEsol": 1.22, "RPBE": 1.09}], "agreement": {"margin": 0.05, "all methods": {"on_each_member's_sign": {"agree": 3, "disagree": 0}, "on_each_pair's_order": {"agree": 3, "disagree": 0}}, "PBEsol against r²SCAN": {"on_each_member's_sign": {"agree": 3, "disagree": 0}, "on_each_pair's_order": {"agree": 3, "disagree": 0}, "mean_difference": -0.0333, "mean_absolute_difference_as_percent_of_the_mean_size": 2.0, "mean_absolute_difference_in_changes_between_members_as_percent_of_their_mean_size": 7.9}, "RPBE against r²SCAN": {"on_each_member's_sign": {"agree": 3, "disagree": 0}, "on_each_pair's_order": {"agree": 3, "disagree": 0}, "mean_difference": -0.167, "mean_absolute_difference_as_percent_of_the_mean_size": 10.1, "mean_absolute_difference_in_changes_between_members_as_percent_of_their_mean_size": 3.9}}}, {"quantity": "the mean energy at that hop's top, against the guest's element, in eV", "methods_and_checks": ["Plane-wave PAW DFT, on paths that a learned potential proposed, in cells of 100 to 120 atoms that learned potentials quenched. The other methods are single points on them, and PBEsol's and RPBE's are scaled to their own volumes. This missed its check. It rests on three loose measurements of Cu's activation energy, with a mark of 25% on average. The last probably includes the energy of solution, and our mean top over the element is 58% under it. We found no value that we could use for amorphous Ta–N, Ta–Si–N, Ti–Si–N, W–N or a carbide. In 32 scored cases in metallic glasses the same barrier was on average 53% off, and too low in all. So these single hops' barriers and rates shouldn't be taken for those of long-range diffusion. No solution energy was checked. Sites differ, so in nitrides and carbides a case's mean solution energy has a standard error of about 0.24 eV (34% of its typical size), and its mean barrier one of 0.23 eV (18%). In other hosts those are 0.16 eV (26%) and 0.18 eV (16%)."], "members": [{"member": "amorphous Ta₂N", "note": "In 1 of 6 places it took a host atom's site. Its record has doubts on 2 of 6 places.", "r²SCAN": 2.61, "PBEsol": 2.48, "RPBE": 2.52}, {"member": "amorphous TaN", "note": "Its record has doubts on 2 of 6 places.", "r²SCAN": 2.05, "PBEsol": 1.79, "RPBE": 2.04}, {"member": "amorphous Ta₄N₅", "note": "Its record has doubts on 3 of 6 places.", "r²SCAN": 1.06, "PBEsol": 0.82, "RPBE": 1.22}], "agreement": {"margin": 0.05, "all methods": {"on_each_member's_sign": {"agree": 3, "disagree": 0}, "on_each_pair's_order": {"agree": 3, "disagree": 0}}, "PBEsol against r²SCAN": {"on_each_member's_sign": {"agree": 3, "disagree": 0}, "on_each_pair's_order": {"agree": 3, "disagree": 0}, "mean_difference": -0.21, "mean_absolute_difference_as_percent_of_the_mean_size": 11.0, "mean_absolute_difference_in_changes_between_members_as_percent_of_their_mean_size": 8.4}, "RPBE against r²SCAN": {"on_each_member's_sign": {"agree": 3, "disagree": 0}, "on_each_pair's_order": {"agree": 3, "disagree": 0}, "mean_difference": 0.02, "mean_absolute_difference_as_percent_of_the_mean_size": 4.5, "mean_absolute_difference_in_changes_between_members_as_percent_of_their_mean_size": 16.1}}}]}